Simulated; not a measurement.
{"fragment": "cyclo[CH2CH2CH2CH2CH2CH]", "formula": "C6H11", "face": "Ti₅Si₃(0001)", "about": "Part of a network of reactions for the thermal atomic layer deposition of Ti5Si3 on itself. The slab was cut from the crystal at rev-vdW-DF2's lattice (a = 7.444, c = 5.105 Å), and is 7.7 Å thick, with its lowest 53% of atoms held and Si and Ti outermost. In rev-vdW-DF2 it had the lowest surface energy of 13 endings of 3 low-index faces that aren't polar, each in its smallest cell, at chemical potentials midway between those of the film's equilibria with its two neighbouring solids. It's a magnet in rev-vdW-DF2, with up to 0.3 μB on an atom, and the learned potentials that proposed its structures take no spin. In rev-vdW-DF2's tests of this slab with Cl, CO and an adatom, a finer k-mesh than the energies' moved an energy of adsorption by up to 0.005 eV (0.2%), and more held layers by 0.08 eV (3.8%), where the percentages are of those energies' mean size. The moments lie in the slab's held underside, and the calculated crystal has none. They vary by a few μB a cell with the method and the k-mesh, at little cost in energy. r²SCAN+rVV10 would make the clean slab a stronger magnet, and 10 meV an atom lower than without spin, but that state isn't used.", "method": "Plane-wave PAW DFT. rev-vdW-DF2 made the structures and vibrations, from starts that learned potentials proposed, and r²SCAN+rVV10, optB88-vdW and RPBE are single points on those structures. optB88-vdW is close kin to rev-vdW-DF2, so their agreement shows little, and RPBE has no dispersion, so it binds large fragments too weakly. A star marks what is adsorbed. Each fragment is alone in its cell on a clean face, where a film that grows is crowded and rough. Energies are electronic, with no zero-point energy unless they say so. The slab is Ti54Si36, with its lowest 48 atoms held, in a cell of 1.44 nm² by 27.5 Å, with a dipole correction. Its k-mesh is 2×2 shifted for structures and 3×3 shifted for energies, which are extrapolated from a Gaussian smearing of 0.2 eV. Each energy had a search for lower electronic states. rev-vdW-DF2's also tested for a magnet, and the other methods have spin only where it found one. Free molecules and solids were relaxed in rev-vdW-DF2 too, in cells and meshes of their own, and each method has one cutoff for them and the slab. Atoms count as bonded within 1.22 times the sum of their covalent radii plus 0.1 Å, and hollows of different stacking aren't told apart. Wavenumbers are with the slab held still, so by the reduced mass the stretch of a bond to one of its atoms is too low, by up to about half where that atom is much the lighter.", "search": "The learned potential PET-MAD relaxed 112 starts, which were made by docking it at random sites. It then tried 96 changes to the lowest. Another learned potential relaxed 144 more starts. DFT relaxed 3 of the proposed structures.", "known_errors": ["Against 9 binding energies of H, O and small molecules on Ru, Rh and Ir, derived from measurements, the mean absolute error was 0.33 eV (29% of the mean size) in rev-vdW-DF2, 0.49 (43%) in r²SCAN+rVV10, 0.33 (29%) in optB88-vdW and 0.29 (25%) in RPBE. In rev-vdW-DF2, all of them were too strong. RPBE's error is mostly that of NH₃ and two alkanes, which it binds too weakly or not at all. In rev-vdW-DF2, 7 differences between them of over 0.2 eV (0.61 on average) were 25% off, and 100% had the right sign. So rev-vdW-DF2 missed our pass mark (0.2 eV and 25%, with differences under 50% off and 85% right in sign). Trends between faces are barely tested. No measured case had a halogen, a precursor or a large ligand, or was on Mo or a compound.", "A random 75 early fragments were searched again, about three times as hard and from another seed. In rev-vdW-DF2 that found a state over 0.1 eV lower (3% of a mean formation energy) in 6 of them, by at most 0.8 eV. The larger ones among them had had about 50 to 65 starts on PET-MAD, where later ones have 112."], "first_starts_that_became_something_else_on_PET-MAD": {"cyclo[CCH2CH2CH2CH2CH2]* + H*": 5, "cyclo[CH2CH2CH2CH2CHCH]* + H*": 4, "[CH2]1[CH2][CH]2[CH2][CH]2[CH2]1* + H*": 1}, "formation_energy_eV": {"reaction": "6 CH4(g) → cyclo[CH2CH2CH2CH2CH2CH]* + 6.5 H2(g)", "rev-vdW-DF2": 2.72, "r²SCAN+rVV10": 3.17, "optB88-vdW": 2.79, "RPBE": 4.92, "range": "2.20 eV, 65% of their mean size (0.45 eV without RPBE)", "signs": "agree"}, "in_rev-vdW-DF2": {"bonded": "C to 3 Ti; H to 1 Ti (×3); C to 1 Ti (×2)", "bonds_to_the_slab_Å": {"C1–Ti(s)": [2.36, 2.36, 2.48], "H2–Ti(s)": [2.06], "C3–Ti(s)": [2.42], "H5–Ti(s)": [2.09], "C15–Ti(s)": [2.42], "H17–Ti(s)": [2.09]}, "own_bonds_Å": {"C1–C3": 1.55, "C3–C6": 1.54, "C6–C9": 1.53, "C9–C12": 1.53, "C1–C15": 1.55, "C12–C15": 1.54}, "bader_charge_e": -0.61, "bader_charges_e": {"C1": -0.49, "C3": -0.07, "C6": 0.06, "C9": 0.05, "C12": 0.06, "C15": -0.07}, "work_function_eV": {"clean": 4.54, "with_it": 3.79}, "d_band_centre_of_the_bonded_atoms_when_clean_eV": 0.95, "moment_of_the_cell_μB": {"clean": 2.07, "with_it": 3.04}, "largest_move_of_a_slab_atom_Å": 0.18, "wavenumbers_cm-1": "61 90 132 174 187 228 291 303 441 448 476 606 771 777 833 850 879 902 964 968 1016 1044 1052 1061 1149 1168 1205 1257 1258 1296 1303 1317 1326 1343 1372 1408 1417 1433 1434 1445 2533 2627 2634 2914 2916 2924 2928 2932 2972 2973 2979", "poses_and_their_eV_above_it_on_the_structures_mesh": [["C to 3 Ti; H to 1 Ti (×3); C to 1 Ti (×2)", 0.0], ["C to 3 Ti; H to 1 Ti (×3); C to 1 Ti (×2)", 0.15], ["C to 3 Ti; H to 1 Ti (×2); C to 1 Ti (×2)", 0.17]], "structure_Å": "C1 0.00 0.00 1.48; H2 -0.96 0.55 1.72; C3 -0.13 -1.33 2.27; H4 0.85 -1.81 2.37; H5 -0.84 -2.07 1.79; C6 -0.71 -1.06 3.67; H7 -0.83 -2.02 4.21; H8 -1.72 -0.62 3.56; C9 0.21 -0.12 4.45; H10 1.14 -0.66 4.69; H11 -0.26 0.15 5.41; C12 0.56 1.15 3.67; H13 -0.33 1.80 3.56; H14 1.32 1.73 4.21; C15 1.08 0.79 2.27; H16 2.00 0.18 2.37; H17 1.36 1.77 1.78; Ti(s) -0.04 -1.74 -0.11; Ti(s) -1.57 0.91 -0.21; Ti(s) 1.49 0.90 -0.11"}, "doubts": ["Some of these results are doubtful; see the notes after them."], "notes_on_the_results": {"doubts": ["It has no spin in r²SCAN+rVV10, which would make the slab a stronger magnet. Its energy includes rev-vdW-DF2's change with spin less the clean slab's, of -0.03 eV.", "It had the program's warning on its electronic state: unconfirmed state."]}, "run_times": ["a search for a fragment's poses with the learned potential PET-MAD (107 atoms): 692 s on 16 vCPUs (Intel Xeon).", "relaxations with a learned potential, and not DFT (107 atoms): 26 s on one shared H100.", "rev-vdW-DF2 relaxation of a slab, 4 runs (90 to 107 atoms): 360 to 778 s each on 16 vCPUs (AMD EPYC, Intel Xeon).", "rev-vdW-DF2 single point on a slab, with a search for lower electronic states, 4 runs (90 to 107 atoms): 58 to 3,225 s each on 16 vCPUs (AMD EPYC).", "r²SCAN+rVV10 single point on a slab, with a search for lower electronic states, 2 runs (90 to 107 atoms): 168 to 223 s each on 16 vCPUs (AMD EPYC).", "optB88-vdW single point on a slab, with a search for lower electronic states (90 atoms): 2,312 s on 16 vCPUs (Intel Xeon).", "RPBE single point on a slab, with a search for lower electronic states (90 atoms): 973 s on 16 vCPUs (AMD EPYC).", "rev-vdW-DF2 single point on a slab, with a search for lower electronic states (107 atoms): 1,360 s on 32 vCPUs (Intel Xeon).", "rev-vdW-DF2 force constants of an adsorbate by finite differences in the DFT code, 3 runs (107 atoms): 1,015 to 2,012 s each on 16 vCPUs (AMD EPYC, Intel Xeon).", "optB88-vdW single point on a slab, with a search for lower electronic states (107 atoms): 1,560 s on 32 vCPUs (Intel Xeon).", "RPBE single point on a slab, with a search for lower electronic states (107 atoms): 784 s on 32 vCPUs (Intel Xeon)."]}